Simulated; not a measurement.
{"formula": "RhGeTe", "space_group": "Pbca", "property": "refractive index and optical absorption", "method": {"name": "r²SCAN by independent particles, moved to HSE06's gap, without excitons, local fields, phonons or spin–orbit coupling", "program": "dft", "known_error": "In our tests on 54 crystals with direct gaps over 1.2 eV, it missed the refractive index measured below the gap by 3% on average, while Abbe numbers were about a quarter too high, and absorption near the edge was often only half the measured."}, "notes": ["If p, d or f levels of Te form a band edge, spin–orbit coupling mixes them, which can brighten a weak or forbidden transition, though not one that parity forbids, and can shrink the spread between polarisations.", "The onsets share the error of HSE06's gap. In our tests on 13 compounds of Ru, Rh or Os without moments, to which it gave under 2.3 eV, HSE06's gap was always wider than the measured one, by 0.35 eV on average."], "caution": "Some of these results are doubtful; see the notes after them.", "values": {"refractive_index_at_long_wavelengths": 4.5, "electronic_permittivity": 20.3, "refractive_index_at_589_nm": 4.9, "refractive_index_at_589_nm_by_polarisation": {"along a": 4.62, "along b": 4.91, "along c": 5.22}, "birefringence_at_long_wavelengths": 0.51, "birefringence_at_589_nm": 0.599, "abbe_number": null, "onset_of_direct_absorption_at_1_per_μm_eV": 1.27, "onset_above_band_gap_eV": 0.61, "onset_of_direct_absorption_at_10_per_μm_eV": 1.38, "direct_absorption_at_589_nm_per_μm": 44, "efficiency_of_an_ideal_solar_cell_0.5_μm_thick_by_direct_absorption_percent": 15.6}, "structure": {"cell": {"a": 6.39, "b": 6.423, "c": 11.611}, "sites": [["Rh", "8c", 0.0035, 0.1126, 0.1105], ["Ge", "8c", 0.1549, 0.7322, 0.5699], ["Te", "8c", 0.1161, 0.5022, 0.8261]], "relaxed_in": "r²SCAN", "starting_structure": "a calculated one from the Materials Project"}, "ground_state": {"method": "r²SCAN", "program": "dft", "energy_above_hull_meV_per_atom": 0, "magnetic_order": "none"}, "notes_on_the_results": {"notes": ["Every transition is moved up by 0.33 eV, which makes the least direct gap 0.81 eV, as in HSE06. The band gap in HSE06 is 0.66 eV, and without phonons nothing is absorbed between the two.", "The transition across r²SCAN's least direct gap, at Γ, is weak: its Kane energy 2|p|²/m is 0.35 eV, as a mean over polarisations (1.1 along a, 0.00 along b and 0.00 along c). The first transition at that point whose mean Kane energy is 1 eV or more lies 1.63 eV higher.", "Direct absorption that is under 1 per μm, but can still matter in a thick piece, begins at the least direct gap of 0.81 eV.", "Some polarisation reaches 1 per μm at 0.84 eV, and at 1.31 eV all of them do, a spread of 0.47 eV. By axis, it is first reached at 0.84 eV along a, 1.29 eV along b and 1.31 eV along c. In between, the strongest absorption falls back to 1.4 per μm, at 1.21 eV.", "Up to 8 eV, the mean ε₂, smoothed, has peaks of 19 at 2.1 eV and 24 at 3.0 eV.", "Light of 589 nm lies above the direct gap, so the index there is the real part of a complex one, which we haven't tested and which can change fast with the wavelength. The mean index doesn't rise from 656 nm to 486, where it is 5.31 and 4.78, so it has no Abbe number.", "Sunlight (AM1.5G) offers 61.1 mA/cm² above the band gap of 0.66 eV, of which a film 500 nm thick on a mirror, with no reflection at its front, absorbs 44.7 by direct transitions. With only the radiative loss of a perfect absorber with that gap, a film's efficiency would be 15.6%.", "Spin–orbit coupling, which is left out, narrows the least direct gap by 0.12 eV, and may move the onsets by as much.", "The remaining notes are on the crystal's structure and ground state.", "The ground state's band edges weren't searched for again with spin–orbit coupling, so its gap with that may be too wide.", "In r²SCAN, a gap as narrow as this crystal's is often half the real one, or less."]}, "run_times": {"this_property": ["HSE06 single point with band energies (24 atoms, 54 k-points, bands at 10 k-points): 93 s on 32 vCPUs (AMD EPYC).", "HSE06 single point (24 atoms, 54 k-points): 3.6 min on 32 vCPUs (AMD EPYC).", "r²SCAN single point with independent-particle optics (24 atoms, 64 k-points, 132 empty bands): 16 min on 16 vCPUs (AMD EPYC).", "r²SCAN single point with independent-particle optics (24 atoms, 64 k-points, 1 k-point for the optics, 69 empty bands): 93 s on 4 vCPUs (AMD EPYC).", "Together these used 7.1 vCPU-hours."]}}